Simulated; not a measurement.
{"formula": "Ti3RhPdIn3", "space_group": "P-6", "property": "magnetic ground state among collinear orders", "method": {"name": "r²SCAN", "program": "dft", "known_error": "On metals with no moment on V to Ni or in an f shell in our tests, it told rightly whether a magnet has a net moment or is an antiferromagnet in 4 of 7, gave moments to 7 of 18 that have no magnetic order, and made weak magnets' moments several times too large. Its competing phases and elements may have used any of our builds. Put on one zero, their energies agreed within 0.13 meV per atom in nine of ten, but about one magnetic run in fifty ended in another state."}, "values": {"magnetic_order": "none", "kind_of_order_is_decided_in_this_method": true, "net_moment_μB_per_formula_unit": 0.0}, "structure": {"cell": {"a": 7.287, "c": 3.115}, "sites": [["Ti", "3j", 0.0727, 0.3172, 0], ["Rh", "1b", 0, 0, 0.5], ["Pd", "1d", "1/3", "2/3", 0.5], ["In", "3k", 0.4321, 0.3405, 0.5]], "relaxed_in": "r²SCAN", "starting_structure": "a calculated one from the Open Quantum Materials Database"}, "ground_state": {"method": "r²SCAN", "program": "dft", "energy_above_hull_meV_per_atom": 11}, "notes_on_the_results": {"notes": ["No lower state came from starting with parallel or opposed spins."]}}